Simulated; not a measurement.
{"film": "amorphous InGaZnO₄", "defect": "an oxygen vacancy", "series": "Oxygen vacancies in amorphous InGaZnO₄, from site to site", "method": "Plane-wave PAW DFT in our DFT code, at the one k-point (¼, ¼, ¼) and at the film's own fixed lattice. r²SCAN found the structures, with the middle of a smooth cutoff at 330 eV in the searches and then at 540 eV. HSE06, DD-PBE0 and HISS are single points at those structures, at 510 eV. DD-PBE0 has 1/ε∞ = 0.276 of exact exchange, by the film's calculated ε∞, and HISS is a double range-separated hybrid. An even number of electrons was relaxed without spin, and then tested for a lower magnetic state in r²SCAN, but in the hybrids only at saddles with a narrow gap. \"HSE06, relaxed\" is no single point, but has each structure converged again in HSE06. At each charge DFT relaxed starting structures about the site, and for a full shell that stayed there a learned potential proposed more. The lowest form at the site was taken, which needn't be the lowest in the cell. Where hops were searched, it then settled, step by step, into any lower minimum that it reaches with its electrons kept, either over less than 0.2 eV or, if that minimum is no hop away, by a way no higher than its lowest hop. Values are for the settled form unless they say otherwise. A vacancy lies at that O site of the perfect film which is left over when all O are matched to those by the least movement, so it can move while trapped electrons stay on some of the same metals. An ionised one often settles at another site, and its main level then includes that move. Annealing, which wasn't done, would let an ionised one find lower sites and the glass close up further about it, and so raise its levels. A formation energy has the Fermi level at the conduction edge, counts O from ½O₂ and H from ½H₂ at rest, and has Kumagai and Oba's correction for a charge's images. A level (q/q′) is the Fermi level at which those charges tie. Levels are counted from the same method's conduction edge in the perfect cell, with its atoms at rest, so a negative one is in the gap and a positive one in the band. That edge is at Γ, from a 2×2×2 mesh. Electrons that spread over more than a quarter of the atoms are the band's, and give no value. Atoms' shares and charges, lengths and harmonic wavenumbers are r²SCAN's. A free energy adds the ideal gas and three modes for each atom that comes or goes, and no other change in the film's vibrations or edges. To see whether the glass itself had relaxed, each full shell's form was undone, with any missing O put back in the best of up to 25 holes. A form one hop away wasn't, and may include such a gain. It's the end of one of the lowest few hops, and others may end lower. In, Ga and Zn count as bonded to O within 2.65, 2.35 and 2.5 Å, and to H within 2.45, 2.2 and 2.25. A bond to O is broken or made if it passes that by 0.15 Å on both sides. Coordinates are in Å from the O, the vacant site, the H or the middle of two H.", "film's_making": "The film is modelled by 8 cubic, periodic and stoichiometric cells of 168 atoms, with no surface and no hydrogen of their own. A learned potential cooled each from a melt, at 10 K/ps from 1,900 to 700 K, at no pressure. r²SCAN relaxed the cells to zero pressure, though a cube keeps a shear stress of about 1 GPa, and aged them: it put a vacancy (neutral, and +2) or a proton at each O, or a hydride beside each metal atom, relaxed, undid that and relaxed again, and kept any form that was over 0.04 eV lower with no O–O or metal–metal bond. A wider search can still find lower ones. A sputtered or ALD film isn't made so, and its structure may differ.", "known_errors": "At 34 sites r²SCAN's search was repeated with twice the effort and another seed. Of their 60 forms, 49 kept their energy within 0.05 eV. Seven came out lower, by up to 0.4 eV (about 30% of r²SCAN's gap), and four higher, by up to 0.75. Forms in five compositions were relaxed again in cells eight times as large, in r²SCAN at the lower cutoff and with no new search. Some bare vacancies then gave their electrons to the band, and fell by 0.4 to 1.5 eV (30% of r²SCAN's gap or more), so the small cell can hold forms that a film wouldn't. They were all three neutral ones whose filled level lay within 0.3 eV of the conduction edge, three of 13 from there to 0.7, and seven of nine at +1 within 0.6, but none of 13 deeper forms. With electrons kept at the defect, 39 levels moved by 0.05 eV (root mean square; 4% of that gap), and 81 formation energies by 0.06, but 20 others, in which more than five atoms move over 0.5 Å, by 0.18 (15%). At the same structures, 16 r²SCAN levels differed in VASP by 0.04 eV, and 40 formation energies by 0.07 (root mean squares; 3 and 5% of the gap). From each method's conduction edge, 29 levels lay on average 0.57 eV higher in r²SCAN than in the RPA with G₀W₀'s edge, and 0.40 higher in HSE06 (19 and 14% of G₀W₀'s gap). DD-PBE0's and HISS's differed from the RPA's by 2 and 5% of it (root mean squares), though their gaps are 17% wider. Where the ionised vacancy barely stays at its site, how far it settles depends on the search. ", "lab_check": "We found no measured thermodynamic level or formation energy of this defect in an amorphous film, so those and their trends with composition are unchecked. In crystalline ZnO, each method makes the vacancy deep, with no stable +1 charge, as is observed. Its filled level's depth there was 32% (1.0 eV) less than its absorption peak's energy in HSE06, which misses our bar of 0.8 eV, and 9 to 11% less in DD-PBE0 and HISS. With no bar set, 53 neutral vacancies' filled levels in amorphous InGaZnO₄ were compared with the mean optical depths of states in two sorts of transistor, which were put down to vacancies only by comparison with DFT. On average HSE06's were 17 and 31% too shallow, DD-PBE0's 36 and 13% too deep, and HISS's within 15%. HSE06's gap of amorphous InGaZnO₄ is 21% under measured ones, and DD-PBE0's and HISS's are 8 to 9% over.", "cell": {"atoms": "In24 Ga24 Zn24 O96", "side_Å": 12.92, "film's_density_g/cm³": 5.84}, "site": "cell 8, site 114 (Ga2Zn), an O that was chosen at random, apart from its cell's others", "that_O_in_the_perfect_film": {"its_metals_(and_how_many_O_each_has)": "Ga at 1.83 Å (4 O), Ga at 1.85 Å (4 O), Zn at 1.96 Å (4 O)", "Bader_charge_e": -1.29, "electron's_potential_energy_over_the_mean_at_O_eV": -0.32, "atoms_within_3.5_Å_xyz": "O 0.00 0.00 0.00; Ga 1.71 0.60 0.23; Ga -1.37 0.87 0.89; Zn -0.77 0.32 -1.78; O -2.12 1.69 -0.66; O 1.72 2.36 -0.39; O 2.86 -0.64 -0.51; O -0.82 1.85 2.26; O -2.20 -0.93 -1.96; O -2.84 -0.06 1.35; O 2.23 1.16 1.92; O 0.64 -3.07 0.59; O -0.33 1.80 -2.87"}, "cell's_gap_eV": {"r²SCAN": 1.45, "HSE06": 2.57, "DD-PBE0": 3.51, "HISS": 3.45, "HSE06, relaxed": 2.63}, "calculated_static_permittivity_in_the_correction": 13.1, "charges": [{"charge": "+2", "starting_structures": "27, of which 4 went to another place or bonding", "film's_change": {"furthest_move": "O by 1.52 Å", "move_over_0.5_Å": "3 O, 1 In, 1 Zn and 3 Ga", "bonds_broken": "3 In–O, 2 Ga–O and 2 Zn–O", "bonds_made": "1 In–O, 3 Ga–O and 3 Zn–O"}, "atoms_within_3.5_Å_xyz": "O 0.92 1.24 -0.92; Zn -0.73 0.49 -1.67; Ga 2.03 0.43 0.19; Ga -1.90 1.50 1.09; O -2.09 1.62 -0.72; O -2.00 -0.89 -1.91; O -0.49 2.13 1.97; O -2.61 -0.12 1.41; O 2.28 1.04 1.81; O 0.36 -3.08 0.59; O 3.08 -0.76 -0.64", "formation_energy_eV": {"r²SCAN": 3.78, "HSE06": 3.96, "DD-PBE0": 4.79, "HISS": 4.95, "HSE06, relaxed": 3.98}, "of_which_the_images'_correction_in_r²SCAN_eV": 0.28, "a_lower_form_one_hop_away": {"hop": "the vacancy moves", "barrier_in_r²SCAN_eV": 0.37, "formation_energy_eV": {"r²SCAN": 3.41, "HSE06": 3.63, "DD-PBE0": 4.5, "HISS": 4.81, "HSE06, relaxed": 3.64}}}, {"charge": "+1", "starting_structures": "4, of which 2 gave electrons to the conduction band", "trapped_electrons": {"of_the_highest_filled_level": "Ga with 3 O has 21% (and gains 0.39 e), Ga with 3 O has 18% (and gains 0.30 e)", "closest_of_those_metals": "Ga–Ga at 2.99 Å, against 3.16 in the perfect film"}, "film's_change": {"furthest_move": "O by 1.44 Å", "move_over_0.5_Å": "1 O, 1 In and 1 Ga", "bonds_broken": "2 In–O, 1 Ga–O and 1 Zn–O", "bonds_made": "1 In–O, 1 Ga–O and 1 Zn–O"}, "trapped_electrons'_Kohn–Sham_level_eV": {"r²SCAN": -0.8, "HSE06": -1.38, "DD-PBE0": -2.25, "HISS": -1.97, "HSE06, relaxed": -1.39}, "formation_energy_eV": {"r²SCAN": 4.91, "HSE06": 5.02, "DD-PBE0": 5.48, "HISS": 5.8, "HSE06, relaxed": 5.04}, "of_which_the_images'_correction_in_r²SCAN_eV": 0.11}, {"charge": "0", "starting_structures": "25, of which 4 gave electrons to the conduction band", "trapped_electrons": {"in_a_bond_whose_level_is_mixed_with_r²SCAN's_highest_valence_state,_or_lies_under_it": "Ga with 3 O (and gains 0.59 e), Ga with 3 O (and gains 0.58 e)", "closest_of_those_metals": "Ga–Ga at 2.60 Å, against 3.16 in the perfect film"}, "film's_change": {"furthest_move": "Ga by 0.31 Å"}, "atoms_within_3.5_Å_xyz": "Ga -1.10 0.75 0.81; Ga 1.42 0.60 0.21; Zn -0.84 0.40 -1.76; O -2.01 1.71 -0.64; O 2.68 -0.59 -0.52; O 1.63 2.37 -0.41; O -2.63 -0.13 1.29; O -0.83 1.81 2.25; O -2.14 -0.94 -1.91; O 2.18 1.18 1.85; O 0.60 -3.03 0.59; O -0.33 1.81 -2.87", "trapped_electrons'_Kohn–Sham_level_eV": {"HSE06": -2.29, "DD-PBE0": -3.19, "HISS": -3.0, "HSE06, relaxed": -2.32}, "formation_energy_eV": {"r²SCAN": 4.03, "HSE06": 3.9, "DD-PBE0": 3.97, "HISS": 4.35, "HSE06, relaxed": 3.9}}], "level_(+2/0)_from_the_conduction_edge_eV": {"r²SCAN": 0.13, "HSE06": -0.03, "DD-PBE0": -0.41, "HISS": -0.3, "HSE06, relaxed": -0.04}, "that_level_with_the_lower_forms_one_hop_away_eV": {"r²SCAN": 0.31, "HSE06": 0.14, "DD-PBE0": -0.26, "HISS": -0.23, "HSE06, relaxed": 0.13}, "stable_charge_at_the_conduction_edge,_before_any_hop": {"r²SCAN": "+2", "HSE06": "0", "DD-PBE0": "0", "HISS": "0", "HSE06, relaxed": "0"}, "those_methods_agree_on_it": false, "levels_with_every_charge_at_the_chosen_site_eV": {"(+2/+1)": {"r²SCAN": 1.14, "HSE06": 1.06, "DD-PBE0": 0.69, "HISS": 0.85, "HSE06, relaxed": 1.06}, "(+1/0)": {"r²SCAN": -0.88, "HSE06": -1.12, "DD-PBE0": -1.52, "HISS": -1.45, "HSE06, relaxed": -1.14}}, "correlation_energy_U_there,_the_second_electron's_level_less_the_first's_eV": {"r²SCAN": -2.02, "HSE06": -2.18, "DD-PBE0": -2.21, "HISS": -2.3, "HSE06, relaxed": -2.2}, "notes": ["At charge +2, the film doesn't go back once the defect is undone, but in r²SCAN stays 0.52 eV over where it began.", "In HSE06 and relaxed HSE06, the other charge is the stable one after that hop."], "note_on_the_runs": "A run of rough relaxations has up to four, with the time of all and the steps of the longest.", "run_times": ["rough r²SCAN relaxations of a search, in our DFT code, 26 runs (167 to 168 atoms): 45 to 718 s each on 8 vCPUs (AMD EPYC).", "relaxations with a learned potential, and not DFT, 2 runs (167 atoms): 5 s each on one shared H100.", "r²SCAN relaxation and single point, in our DFT code, 4 runs (167 to 168 atoms): 220 to 549 s each on 8 vCPUs (AMD EPYC, Intel Xeon).", "single points in HSE06, DD-PBE0, HISS, with the search for lower states, in our DFT code, 3 runs (167 to 168 atoms): 38 to 57 s each on one H200.", "HSE06 relaxation and single point, in our DFT code, 3 runs (167 to 168 atoms): 22 to 29 s each on one H200.", "rough r²SCAN relaxations of a search, in our DFT code (167 atoms): 203 s on 4 vCPUs (AMD EPYC).", "single points in HSE06, DD-PBE0, HISS, with the search for lower states, in our DFT code (167 atoms): 202 s on one H100.", "HSE06 relaxation and single point, in our DFT code (167 atoms): 66 s on one H100.", "the molecule O₂ in each method, in our DFT code (2 atoms): 231 s on 8 vCPUs (AMD EPYC).", "r²SCAN force constants by finite differences, in our DFT code (168 atoms): 231 s on 8 vCPUs (AMD EPYC).", "r²SCAN relaxation and single point, in our DFT code (168 atoms): 18 s on one H100.", "single points in r²SCAN, HSE06, DD-PBE0, HISS, with the search for lower states, in our DFT code (168 atoms): 133 s on one H100.", "single points in HSE06, with the search for lower states, in our DFT code (168 atoms): 36 s on one H200."]}